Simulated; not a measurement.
{"formula": "Sb2O5", "space_group": "C2/c", "property": "relaxed structure and ground state", "method": {"name": "PBE", "program": "dft", "in_general": "The crystal is relaxed with density functional theory in a plane-wave PAW code, using PBE, a GGA functional, with spin. DFT starts from a learned potential's guess (PET-MAD or PET-OMat) where that lies near the starting structure, and from the starting structure too where the guess goes far. A few collinear magnetic orders are tried wherever a moment survives, and the relaxation keeps the starting symmetry unless such an order lowers it. All this is at 0 K, for perfectly ordered crystals, without zero-point energy, spin–orbit coupling, a Hubbard U or long-range dispersion forces.", "caveats": ["This is the usual monoclinic Sb₂O₅. An early report has it as cubic."]}, "values": {"volume_Å3_per_atom": 12.1, "density_g_per_cm3": 6.34, "formation_energy_eV_per_atom": -1.184, "band_gap_eV": 0.54, "least_direct_gap_eV": 0.61, "magnetic_order": "none"}, "structure": {"cell": {"a": 12.879, "b": 4.902, "c": 5.521, "beta": 103.54}, "sites": [["Sb", "8f", 0.1381, 0.2381, 0.2831], ["O", "4e", 0, 0.4175, 0.25], ["O", "8f", 0.1019, 0.0871, 0.9515], ["O", "8f", 0.2023, 0.4203, 0.6232]], "relaxed_in": "PBE", "starting_structure": "a measured one from the Crystallography Open Database", "before_relaxation": {"space_group": "C2/c", "cell": {"a": 12.646, "b": 4.782, "c": 5.425, "beta": 103.91}, "sites": [["Sb", "8f", 0.1378, 0.2409, 0.2798], ["O", "4e", 0, 0.4194, 0.25], ["O", "8f", 0.1029, 0.0853, 0.949], ["O", "8f", 0.2029, 0.4201, 0.6248]]}}, "measured": ["Measured at an unlisted temperature: a = 12.646 Å, b = 4.782 Å, c = 5.425 Å and β = 103.91° (Jansen, Acta Crystallographica B, 1979; COD 9011205). The relaxed volume is 6.4% larger. In the measured cell, the relaxed fractional coordinates put every atom within 0.03 Å of its measured place."], "notes_on_the_results": {"notes": ["Relaxed Sb₂O₅: space group C2/c, 14 atoms in the primitive cell, 12.10 Å³ per atom, 6.34 g/cm³", "Neighbours: Sb has 6 O at 1.93 to 2.15 Å [SbO₆ octahedron, uneven bonds, angles 77 to 96°]. O1 has 2 Sb at 1.95 Å (126° apart). O2 has 2 Sb at 1.93 and 1.96 Å (137° apart). O3 has 3 Sb (1 at 2.07, 1 at 2.14 and 1 at 2.15 Å). The shortest Sb–Sb distance is 3.29 Å.", "Formation energy: −1.184 eV per atom, from rhombohedral Sb (space group R-3m) and O₂ molecules.", "Magnetism: no moments survive from a start with parallel spins.", "Band gap (PBE): 0.54 eV, indirect, from a point near k = (0.27, 0, −0.16) to Γ. At their nearest, the two edges' k-points lie 0.20 Å⁻¹ apart. The least direct gap is 0.61 eV, at Γ. Here k is in the reciprocal axes of the conventional cell."]}, "run_times": {"this_calculation": ["PBE single point, 2 runs (14 atoms): 6 s (60 k-points, spin-polarised) and 9 s (240 k-points) on 4 vCPUs (AMD EPYC).", "PBE relaxation (14 atoms, 120 k-points, 7 steps): 9 s on 16 vCPUs (Intel Xeon).", "PBE single point with band energies (14 atoms, 162 k-points, bands at 237 k-points): 8 s on 16 vCPUs (Intel Xeon).", "PBE single point with band energies, 2 runs (14 atoms, 162 k-points): 7 s (bands at 24 k-points) and 7 s (bands at 10 k-points) on 4 vCPUs (AMD EPYC).", "Together these used 6.5 vCPU-minutes."]}}